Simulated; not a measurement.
{"material": "amorphous Al₇₇B₁₈Si₅ oxide", "family": "silicate glasses and oxynitrides", "design": {"base": "Al", "second": "B", "second_percent": 18, "third": "Si", "third_percent": 5, "fourth": null, "fourth_percent": 0, "nitrogen": 0}, "nominal_atomic_percent": {"Al": 30.5, "B": 7.13, "O": 60.4, "Si": 1.98}, "method": "The learned potential PET-MAD-S 1.6 cooled 6 melts of about 101 atoms (starting temperature 3200 to 3900 K) at 88 to 110 K/ps, with its pressure corrected to DFT's, to 45% of their starting temperature, and then to 300 K in a few ps. r²SCAN+rVV10 then relaxed each glass's atoms and volume at 0 K. Springs kept the hot anions from pairing. So fast a quench leaves more disorder than a real glass has, and the composition may really crystallise or unmix. VASP then calculated the cells in r²SCAN+rVV10 at one k-point, without spin. A cell counts as relaxed if no force is over 0.15 eV/Å. A learned potential proposes how the ions follow a strain or a field, and directions in which it slides are pinned. That can leave one cell's modulus a fifth too high. The moduli are Voigt's averages, an upper bound. Neighbours are counted within 1.32 times the cation's usual distance to its three nearest anions, and their means are over the cations. The mean bond length averages each kind of bond's median. The formation energy is from the elements' crystals and molecules, whose runs had their own cutoff and k-meshes, with no correction. The electrons' responses are plain r²SCAN's. The spectrum is of independent electrons on a finer mesh, with the empty bands raised by HSE06's shift. Tauc's line is fitted where α is 30,000 to 200,000 per cm, and no gap is given where it ends well below the cells' lowest transitions. The index is at 633 nm, from ε∞ in a finite field, with that spectrum's dispersion.", "check_against_measurements": {"summary": "Against measurements on dense films and bulk glasses of oxides and oxynitrides, this method's mean error, and its root-mean-square error in a change, were: density 1% low and 5% (45 cases); Young's modulus 18% low and 21% (29 cases); index 1% high and 3% (34 cases); dielectric constant κ 3% low and 37% (76 cases); Tauc gap 13% low and 23% (31 cases, and 1 with no value). Over amorphous materials of all sorts, they were 1% high and 2% for 50 bond lengths, and 1% high and 13% for 53 coordination numbers. No formation energy or thermal conductivity was compared.", "properties": {"density": {"bar": "met", "least_change_taken_as_resolved": "12%"}, "Young's modulus": {"bar": "missed, with an error in a change of 21% (23% among films), against a bar of 11% and 64% for predicting no change", "least_change_taken_as_resolved": "26%"}, "refractive index": {"bar": "missed, with an error in a change of 4.1% among films, against a bar of 3.5% and 19% for predicting no change", "least_change_taken_as_resolved": "7%"}, "dielectric constant κ": {"bar": "missed, with an error in a change of 37% (45% among films), against a bar of 15% and 90% for predicting no change", "least_change_taken_as_resolved": "57%"}, "Tauc gap": {"bar": "missed, with an error in a change of 23%, against a bar of 9% and 39% for predicting no change", "least_change_taken_as_resolved": "26%"}, "mean bond length": {"bar": "missed, with an error in a change of 2.7% among films, against a bar of 2% and 22% for predicting no change", "least_change_taken_as_resolved": "4%"}, "mean coordination number": {"bar": "missed, with an error in a change of 13% (15% among films), against a bar of 10% and 69% for predicting no change", "least_change_taken_as_resolved": "17%"}}}, "density_g_per_cm3": {"mean": 2.988, "standard_error": 0.026, "cells": 6}, "youngs_modulus_gpa": {"mean": 139.213, "standard_error": 3.948, "cells": 6}, "refractive_index": {"mean": 1.646, "standard_error": 0.008, "cells": 4}, "static_dielectric_constant": {"mean": 7.753, "standard_error": 0.291, "cells": 4}, "tauc_gap_ev": {"mean": 5.911, "standard_error": 0.015, "cells": 4}, "mean_coordination": {"mean": 4.338, "standard_error": 0.043, "cells": 6}, "mean_bond_length_angstrom": {"mean": 1.749, "standard_error": 0.004, "cells": 6}, "formation_energy_ev_per_atom": {"mean": -3.069, "standard_error": 0.007, "cells": 6}, "reuss_lower_bound_on_youngs_modulus_gpa": 124.741, "neighbours": {"Al": {"O": {"number": 4.616, "median_distance_angstrom": 1.813}}, "B": {"O": {"number": 3.209, "median_distance_angstrom": 1.39}}, "O": {"Al": {"number": 2.333, "median_distance_angstrom": 1.813}, "B": {"number": 0.377, "median_distance_angstrom": 1.39}, "Si": {"number": 0.134, "median_distance_angstrom": 1.643}}, "Si": {"O": {"number": 4.083, "median_distance_angstrom": 1.643}}}, "spectrum": {"note": "Near and below the gap it includes the defect states that so fast a quench leaves.", "photon_energy_ev": [4.9, 5.4, 5.9, 6.4, 6.9, 7.4, 7.9, 8.4, 8.9], "epsilon_2": [0.0, 0.004, 0.014, 0.06, 0.167, 0.307, 0.512, 0.708, 0.98]}, "notes_on_the_results": {"remarks": ["HSE06's highest filled and lowest empty levels at Γ, which may be a defect's, lie 5.74, 5.69, 5.44, 5.21 eV apart in the cells. It puts the six levels on each side of the gap 1.14 eV further apart, on average, than r²SCAN does.", "Tauc's line is fitted to the cells' mean r²SCAN spectrum of independent electrons, raised by that much, where α is 30,000 to 200,000 cm⁻¹. α first reaches 10,000 cm⁻¹ at 6.30 eV and 100,000 cm⁻¹ at 7.85 eV.", "The cells' own indices are 1.638, 1.656, 1.662, 1.629, and those cells' mean density is 2.980 g/cm³."]}, "run_times": ["melt and quench on the learned potential PET-MAD-S 1.6 (with VASP's single points, to correct its pressure), 6 runs (101 atoms): 5,115 to 7,862 s each on 4 vCPUs (AMD EPYC, Intel Xeon).", "r²SCAN+rVV10 relaxation in VASP, 6 runs (101 atoms): 239 to 658 s each on 16 vCPUs (AMD EPYC, Intel Xeon).", "r²SCAN response to a field in VASP, 4 runs (101 atoms): 446 to 848 s each on 16 vCPUs (AMD EPYC, Intel Xeon).", "r²SCAN+rVV10 force constants in VASP, 4 runs (101 atoms): 342 to 526 s each on 16 vCPUs (AMD EPYC, Intel Xeon).", "r²SCAN+rVV10 elastic constants in VASP, 6 runs (101 atoms): 420 to 846 s each on 16 vCPUs (AMD EPYC, Intel Xeon).", "HSE06 levels in VASP, 4 runs (101 atoms): 81 to 123 s each on 16 vCPUs (AMD EPYC, Intel Xeon).", "r²SCAN optical spectrum in VASP, 4 runs (101 atoms): 201 to 590 s each on 16 vCPUs (AMD EPYC, Intel Xeon)."]}